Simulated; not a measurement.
{"formula": "Sr2Ti2O5", "space_group": "C2/m", "property": "magnetic moments under pressure", "method": {"name": "r²SCAN+U (U = 1.4 eV on Ti), from cells of slightly less and more volume with the shape and atoms relaxed, at 0 K", "program": "dft", "known_error": "In our tests of r²SCAN on three strongly magnetic metals, the net moment's fall with pressure was within 12% of the measured one in two of them, but three times too small in YFe₂, and in 29 crystals whose d ln m/d ln V was 1 or more, another meta-GGA found no magnetic order in half, and typically differed by a factor of two in the rest."}, "notes": ["The remaining notes are on the crystal's structure and ground state.", "r²SCAN+U can choose the wrong magnetic order, or give one to a crystal that really has none.", "A U can give moments to a compound with one d electron that really has none, as it does the metal SrVO₃, and VO₂, whose ions really pair.", "With a U, an order of the d orbitals can distort a crystal far more than it really does."], "caution": "Some of these results are doubtful; see the notes after them.", "structure": {"cell": {"a": 7.885, "b": 15.683, "c": 5.588, "beta": 134.86}, "sites": [["Sr", "8j", 0.2493, 0.1322, 0.4963], ["Ti", "4e", 0.25, 0.25, 0], ["Ti", "4i", 0.2539, 0, 0.0188], ["O", "2a", 0, 0, 0], ["O", "2d", 0, 0.5, 0.5], ["O", "4g", 0, 0.2407, 0], ["O", "4h", 0, 0.2598, 0.5], ["O", "8j", 0.2481, 0.1204, 0.9518]], "relaxed_in": "r²SCAN+U (U = 1.4 eV on Ti)", "starting_structure": "a calculated one from the Open Quantum Materials Database"}, "values": {"log_moment_slope_with_log_volume": 1.07, "hydrostatic_bulk_modulus_GPa": 122}, "ground_state": {"method": "r²SCAN+U", "program": "dft", "energy_above_hull_meV_per_atom": 72, "magnetic_order": "antiferromagnetic"}, "notes_on_the_results": {"notes": ["With 2% less and more volume (steps of 0.02 in ln V), and the shape and atoms relaxed, in the same magnetic order, the pressure changes by +2.58 and −2.30 GPa, which is a bulk modulus of 122 GPa. Each 1% of volume changes a by 0.33%, b by 0.25% and c by 0.37%, and the angles too.", "The integral of the spin density's size, which is 0.19 μB per atom, changes by −1.97% when squeezed and by +2.31% when stretched, so d ln m/d ln V is 1.07.", "Its elastic constants didn't settle whether the structure is mechanically stable, and these results are for it with its symmetry kept.", "The remaining notes are on the crystal's structure and ground state.", "The crystal's structure is within 0.1 Å of space group Imma.", "The crystal's relaxation began in space group Imma with 18 atoms in the primitive cell, and didn't keep that symmetry.", "The lowest calculated mixture of competing phases rests on the fitted energy of Ti, with which that metal's compounds are usually off by 0.1 eV for each of its atoms, and seldom by over 0.3. Alloys and other metal-rich compounds of Ti are left out in r²SCAN+U, and one of them might lower the mixture.", "The crystal comes out as a metal with its U, which suits insulators: a U favours moments, and an order of charges or orbitals that would open a gap can be missed."]}, "run_times": {"this_property": ["r²SCAN+U relaxation in a fixed cell, 7 runs (36 atoms, 200 k-points, spin-polarised): from 95 s (4 steps) to 6.9 min (5 steps) on 16 vCPUs, summing to 32 min."]}}